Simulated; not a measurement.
{"formula": "DyMnCu4P3", "space_group": "Pnma", "property": "Bader charges", "method": {"name": "r²SCAN, with Bader's analysis of the density", "program": "our DFT code", "known_error": "In our tests on ten compounds of lanthanides with 4f in the core, our DFT code's charge on the lanthanide was 0.03 to 0.08 e higher than VASP's, and no other element's differed by more."}, "notes": ["A Bader charge is not an oxidation state: in a salt it's usually smaller, and in an alloy it also counts how the atoms share the space.", "Our own script averages the atoms' charges, and gives any maximum of the density on a bond between two like atoms of a non-metal or metalloid to those atoms.", "Electrons between the atoms, as in an electride, count as an atom's unless the density has a maximum there.", "The remaining notes are on the crystal's structure and ground state.", "Dy is calculated as trivalent, with its 4f electrons held in the core, so their moment and levels are left out. Its PAW file is pslibrary's, regenerated with an added f projector that was set by agreement with VASP.", "r²SCAN can give a metal moments that are too large, or that the real one lacks, and can choose the wrong order."], "caution": "The crystal's structure or ground state is in some doubt; see the notes after the results.", "values": {"mean_charges_e": {"Dy": 1.69, "Mn": 1.0, "Cu": 0.18, "P": -1.14}, "mean_basin_volumes_Å3": {"Dy": 15.4, "Mn": 11.1, "Cu": 11.7, "P": 18.2}}, "structure": {"cell": {"a": 12.558, "b": 3.77, "c": 10.82}, "sites": [["Dy", "4c", 0.2083, 0.25, 0.0793], ["Mn", "4c", 0.4814, 0.25, 0.2076], ["Cu", "4c", 0.1785, 0.25, 0.7837], ["Cu", "4c", 0.1958, 0.25, 0.3702], ["Cu", "4c", 0.4351, 0.25, 0.96], ["Cu", "4c", 0.4942, 0.25, 0.5881], ["P", "4c", 0.1217, 0.25, 0.5783], ["P", "4c", 0.3708, 0.25, 0.7559], ["P", "4c", 0.3852, 0.25, 0.4047]], "relaxed_in": "r²SCAN", "starting_structure": "a calculated one from the Materials Project"}, "ground_state": {"method": "r²SCAN", "program": "our DFT code", "energy_above_hull_meV_per_atom": 0, "magnetic_order_without_4f_moments": "antiferromagnetic"}, "notes_on_the_results": {"notes": ["The remaining notes are on the crystal's structure and ground state.", "The ground state's bands, in r²SCAN, touch or overlap only slightly, and that functional can close a real gap."]}, "run_times": {"this_property": ["Our DFT code, r²SCAN single point with Bader charges (36 atoms, 180 k-points, spin-polarised): 9.0 min on 16 vCPUs (Intel Xeon)."]}}